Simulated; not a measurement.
{"material": "amorphous Si₈₅Al₁₅ oxynitride with 62% N", "family": "silicate glasses and oxynitrides", "design": {"base": "Si", "second": "Al", "second_percent": 15, "third": null, "third_percent": 0, "fourth": null, "fourth_percent": 0, "nitrogen": 62}, "nominal_atomic_percent": {"Al": 6.07, "N": 36.89, "O": 22.61, "Si": 34.42}, "method": "One cell of this glass, which learned potentials quenched from the melt and DFT then relaxed. One cell's values scatter about the glass's. Springs kept the hot anions from pairing. So fast a quench leaves more disorder than a real glass has, and the composition may really crystallise or unmix. VASP then calculated the cells in r²SCAN+rVV10 at one k-point, without spin. A cell counts as relaxed if no force is over 0.15 eV/Å. A learned potential proposes how the ions follow a strain or a field, and directions in which it slides are pinned. That can leave one cell's modulus a fifth too high. The moduli are Voigt's averages, an upper bound. Neighbours are counted within 1.32 times the cation's usual distance to its three nearest anions, and their means are over the cations. The mean bond length averages each kind of bond's median. The formation energy is from the elements' crystals and molecules, whose runs had their own cutoff and k-meshes, with no correction. The electrons' responses are plain r²SCAN's. The spectrum is of independent electrons on a finer mesh, with the empty bands raised by HSE06's shift. Tauc's line is fitted where α is 30,000 to 200,000 per cm, and no gap is given where it ends well below the cells' lowest transitions. The index is at 633 nm, from ε∞ in a finite field, with that spectrum's dispersion.", "check_against_measurements": {"summary": "Against measurements on dense films and bulk glasses of oxides and oxynitrides, this method's mean error, and its root-mean-square error in a change, were: density 1% low and 5% (45 cases); Young's modulus 18% low and 21% (29 cases); index 1% high and 3% (34 cases); dielectric constant κ 3% low and 37% (76 cases); Tauc gap 13% low and 23% (31 cases, and 1 with no value). Over amorphous materials of all sorts, they were 1% high and 2% for 50 bond lengths, and 1% high and 13% for 53 coordination numbers. No formation energy or thermal conductivity was compared.", "properties": {"density": {"bar": "met", "least_change_taken_as_resolved": "12%"}, "Young's modulus": {"bar": "missed, with an error in a change of 21% (23% among films), against a bar of 11% and 64% for predicting no change", "least_change_taken_as_resolved": "26%"}, "refractive index": {"bar": "missed, with an error in a change of 4.1% among films, against a bar of 3.5% and 19% for predicting no change", "least_change_taken_as_resolved": "7%"}, "dielectric constant κ": {"bar": "missed, with an error in a change of 37% (45% among films), against a bar of 15% and 90% for predicting no change", "least_change_taken_as_resolved": "45%"}, "Tauc gap": {"bar": "missed, with an error in a change of 23%, against a bar of 9% and 39% for predicting no change", "least_change_taken_as_resolved": "26%"}, "mean bond length": {"bar": "missed, with an error in a change of 2.7% among films, against a bar of 2% and 22% for predicting no change", "least_change_taken_as_resolved": "4%"}, "mean coordination number": {"bar": "missed, with an error in a change of 13% (15% among films), against a bar of 10% and 69% for predicting no change", "least_change_taken_as_resolved": "17%"}}}, "atoms_in_the_cell": {"Al": 6, "N": 38, "O": 22, "Si": 35}, "density_g_per_cm3": 2.876, "youngs_modulus_gpa": 193.028, "mean_coordination": 4.024, "mean_bond_length_angstrom": 1.726, "formation_energy_ev_per_atom": -1.678, "static_dielectric_constant": 7.239, "refractive_index": 1.869, "tauc_gap_ev": 4.062, "bulk_modulus_gpa": 129.405, "shear_modulus_gpa": 77.126, "electronic_dielectric_constant": 3.408, "hse06_gap_between_levels_at_gamma_ev": 4.202, "failures": [], "structure_from_the_learned_potential": {"cubic_cell_side_angstrom": 10.552, "positions_angstrom": {"Al": [[5.752, 7.106, 6.557], [6.05, 3.887, 6.31], [3.585, 3.776, 10.151], [9.809, 6.478, 8.715], [2.416, 4.773, 2.418], [0.707, 7.315, 5.963]], "N": [[2.479, 2.558, 4.709], [0.828, 4.117, 3.122], [4.727, 5.172, 10.433], [6.793, 8.631, 6.416], [4.01, 2.146, 0.323], [8.809, 2.623, 2.045], [9.891, 1.006, 10.181], [4.82, 6.72, 8.007], [4.954, 1.493, 3.258], [8.515, 5.355, 8.198], [0.566, 9.54, 1.123], [2.188, 4.692, 0.474], [6.031, 3.527, 1.645], [3.411, 6.027, 3.301], [3.439, 0.202, 5.795], [7.305, 5.588, 0.016], [6.57, 9.235, 3.349], [0.853, 5.566, 9.049], [8.937, 10.502, 7.205], [0.115, 9.693, 8.817], [5.151, 4.251, 4.655], [6.683, 8.397, 0.689], [9.333, 7.531, 10.259], [1.001, 1.112, 6.665], [0.986, 9.103, 6.204], [6.0, 6.273, 2.358], [9.916, 2.498, 4.684], [3.295, 4.423, 8.392], [7.831, 2.901, 10.109], [6.762, 0.743, 1.304], [5.29, 7.215, 4.689], [6.045, 4.091, 8.244], [1.609, 0.164, 3.739], [1.144, 3.953, 6.435], [8.261, 7.17, 4.743], [7.481, 10.037, 9.176], [10.224, 3.863, 0.521], [2.176, 6.58, 6.908]], "O": [[7.411, 2.88, 5.958], [3.902, 1.25, 8.32], [4.28, 8.427, 2.38], [2.281, 0.298, 10.106], [1.055, 6.922, 0.968], [3.47, 8.851, 7.415], [6.813, 5.709, 6.295], [1.093, 2.867, 8.98], [9.107, 5.425, 2.673], [9.566, 7.903, 2.427], [3.588, 3.454, 2.643], [7.531, 1.145, 3.964], [2.76, 7.418, 9.569], [9.558, 2.753, 7.424], [4.759, 2.4, 6.039], [2.806, 8.349, 4.725], [6.045, 0.47, 7.074], [0.322, 6.718, 4.376], [9.776, 7.035, 6.989], [4.912, 10.19, 10.173], [9.602, 0.241, 2.893], [9.18, 4.785, 5.618]], "Si": [[5.074, 5.671, 3.787], [6.362, 0.434, 3.063], [9.11, 10.513, 8.959], [0.748, 10.443, 10.204], [2.678, 9.266, 6.055], [6.938, 8.23, 4.735], [9.927, 4.116, 2.225], [10.371, 7.982, 1.025], [3.77, 7.615, 3.727], [7.261, 9.987, 7.334], [0.979, 3.412, 4.674], [3.267, 7.362, 7.993], [0.126, 10.207, 7.104], [8.459, 5.997, 6.443], [7.177, 2.455, 1.093], [5.871, 8.038, 2.192], [0.625, 2.604, 7.389], [9.445, 6.755, 3.632], [1.914, 6.28, 10.302], [0.89, 4.13, 10.005], [0.538, 10.267, 2.675], [5.952, 5.167, 1.014], [4.633, 2.477, 1.867], [3.807, 0.805, 9.87], [4.54, 0.997, 6.85], [9.339, 2.466, 0.224], [8.937, 3.207, 5.967], [9.007, 1.616, 3.513], [4.838, 5.182, 8.702], [6.486, 10.049, 0.026], [1.992, 5.019, 7.485], [7.749, 7.188, 0.114], [4.214, 2.803, 4.408], [7.465, 4.435, 9.141], [2.051, 0.986, 5.149]]}}, "structure_relaxed_by_dft": {"cubic_cell_side_angstrom": 10.542, "positions_angstrom": {"Al": [[5.743, 7.091, 6.552], [6.049, 3.884, 6.303], [3.566, 3.774, 10.143], [9.8, 6.492, 8.686], [2.416, 4.77, 2.418], [0.719, 7.317, 5.947]], "N": [[2.481, 2.567, 4.712], [0.83, 4.108, 3.112], [4.717, 5.161, 10.43], [6.786, 8.619, 6.41], [3.997, 2.149, 0.327], [8.808, 2.604, 2.045], [9.891, 0.994, 10.171], [4.82, 6.718, 8.011], [4.95, 1.49, 3.261], [8.505, 5.37, 8.171], [0.558, 9.524, 1.118], [2.179, 4.694, 0.482], [6.034, 3.516, 1.643], [3.408, 6.025, 3.305], [3.447, 0.207, 5.79], [7.301, 5.569, 0.004], [6.565, 9.218, 3.341], [0.85, 5.564, 9.031], [8.926, 10.486, 7.192], [0.122, 9.675, 8.795], [5.154, 4.245, 4.653], [6.671, 8.385, 0.678], [9.319, 7.531, 10.232], [1.004, 1.117, 6.657], [0.995, 9.107, 6.18], [6.003, 6.258, 2.353], [9.906, 2.49, 4.68], [3.287, 4.427, 8.393], [7.83, 2.89, 10.093], [6.75, 0.734, 1.306], [5.286, 7.208, 4.683], [6.042, 4.093, 8.232], [1.612, 0.17, 3.736], [1.139, 3.96, 6.432], [8.254, 7.15, 4.746], [7.474, 10.03, 9.166], [10.22, 3.849, 0.525], [2.178, 6.588, 6.909]], "O": [[7.404, 2.872, 5.962], [3.893, 1.266, 8.319], [4.277, 8.42, 2.374], [2.28, 0.294, 10.105], [1.039, 6.915, 0.974], [3.46, 8.863, 7.437], [6.801, 5.698, 6.277], [1.087, 2.865, 8.977], [9.084, 5.402, 2.682], [9.528, 7.878, 2.413], [3.595, 3.462, 2.643], [7.52, 1.134, 3.97], [2.752, 7.418, 9.573], [9.552, 2.761, 7.42], [4.755, 2.41, 6.043], [2.821, 8.344, 4.735], [6.031, 0.465, 7.075], [0.33, 6.715, 4.362], [9.776, 7.037, 6.962], [4.904, 10.181, 10.163], [9.587, 0.222, 2.906], [9.175, 4.779, 5.598]], "Si": [[5.077, 5.662, 3.781], [6.352, 0.426, 3.064], [9.107, 10.499, 8.947], [0.749, 10.42, 10.188], [2.687, 9.267, 6.06], [6.935, 8.221, 4.73], [9.914, 4.1, 2.226], [10.341, 7.978, 1.018], [3.767, 7.612, 3.725], [7.254, 9.979, 7.328], [0.972, 3.412, 4.669], [3.27, 7.366, 7.998], [0.128, 10.199, 7.086], [8.45, 5.998, 6.414], [7.174, 2.444, 1.089], [5.868, 8.019, 2.18], [0.63, 2.604, 7.385], [9.436, 6.738, 3.626], [1.903, 6.276, 10.301], [0.885, 4.131, 9.993], [0.541, 10.249, 2.673], [5.953, 5.151, 1.009], [4.63, 2.473, 1.869], [3.8, 0.807, 9.867], [4.532, 1.007, 6.85], [9.337, 2.455, 0.215], [8.93, 3.202, 5.957], [8.996, 1.606, 3.514], [4.835, 5.175, 8.703], [6.478, 10.04, 0.029], [1.988, 5.024, 7.48], [7.734, 7.176, 0.088], [4.212, 2.801, 4.407], [7.466, 4.428, 9.12], [2.054, 0.994, 5.144]]}}, "run_times": ["melt and quench on the learned potential PET-MAD-S 1.6 (with VASP's single points, to correct its pressure), 6 runs (99 to 101 atoms): 5,677 to 8,436 s each on 4 vCPUs (AMD EPYC).", "r²SCAN+rVV10 relaxation in VASP, 6 runs (99 to 101 atoms): 157 to 412 s each on 16 vCPUs (AMD EPYC, Intel Xeon).", "r²SCAN response to a field in VASP, 4 runs (99 to 101 atoms): 530 to 1,047 s each on 16 vCPUs (AMD EPYC, Intel Xeon).", "r²SCAN+rVV10 force constants in VASP, 4 runs (99 to 101 atoms): 413 to 717 s each on 16 vCPUs (AMD EPYC, Intel Xeon).", "r²SCAN+rVV10 elastic constants in VASP, 6 runs (99 to 101 atoms): 485 to 1,148 s each on 16 vCPUs (AMD EPYC, Intel Xeon).", "HSE06 levels in VASP, 4 runs (99 to 101 atoms): 94 to 132 s each on 16 vCPUs (AMD EPYC).", "r²SCAN optical spectrum in VASP, 4 runs (99 to 101 atoms): 345 to 1,259 s each on 16 vCPUs (AMD EPYC, Intel Xeon)."]}